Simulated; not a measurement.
{"material": "amorphous Sb₃₃Ge₂₇S₄₀", "family": "selector and phase-change alloys", "design": {"base": "Sb", "second": "Ge", "second_percent": 27, "third": "S", "third_percent": 40, "fourth": null, "fourth_percent": 0}, "nominal_atomic_percent": {"Ge": 27.0, "S": 40.0, "Sb": 33.0}, "method": "One cell of this glass, which learned potentials quenched from the melt and DFT then relaxed. One cell's values scatter about the glass's. The melts were cooled under a load, which was chosen to bring six trial glasses near their measured densities. So fast a quench leaves more disorder than a real glass has, and the composition may really crystallise or unmix. VASP then calculated the cells in r²SCAN+rVV10 at one k-point, without spin. A cell counts as relaxed if no force is over 0.15 eV/Å. A learned potential proposes how the ions follow a strain or a field, and directions in which it slides are pinned. That can leave one cell's modulus a fifth too high. The moduli are Voigt's averages, an upper bound. Neighbours are counted within 0.4 Å of the sum of their covalent radii but not across four-membered rings, and their means are over the atoms. The mean bond length averages each kind of bond's median. The formation energy is from the elements' crystals and molecules, whose runs had their own cutoff and k-meshes, with no correction. The electrons' responses are plain r²SCAN's. The spectrum is of independent electrons on a finer mesh, with the empty bands raised by HSE06's shift. Tauc's line is fitted where α is 100,000 to 400,000 per cm. The index is at 1550 nm, from that spectrum alone. The index leaves out the defects' absorption, below the Tauc gap or under 0.25 eV in r²SCAN. A nearly gapless cell's index can be a fifth from the others'.", "check_against_measurements": {"summary": "Against measurements on chalcogenide films and glasses, this method's mean error, and its root-mean-square error in a change, were: density 3% low and 4% (32 cases, and 1 with no value); Young's modulus 14% low and 20% (32 cases); index 7% high and 11% (18 cases); dielectric constant κ 4% high and 24% (8 cases, and 2 with no value); Tauc gap 22% low and 29% (27 cases). Over amorphous materials of all sorts, they were 1% high and 2% for 50 bond lengths, and 1% high and 13% for 53 coordination numbers. Between like materials the Tauc gap did no better than predicting no change. There were too few cases to judge dielectric constant κ. No formation energy or thermal conductivity was compared.", "properties": {"density": {"bar": "met", "least_change_taken_as_resolved": "10%"}, "Young's modulus": {"bar": "missed, with an error in a change of 20%, against a bar of 13% and 44% for predicting no change", "least_change_taken_as_resolved": "22%"}, "refractive index": {"bar": "missed, with an error in a change of 11%, against a bar of 3.5% and 22% for predicting no change", "least_change_taken_as_resolved": "13%"}, "mean bond length": {"bar": "missed, with an error in a change of 2.7% among films, against a bar of 2% and 22% for predicting no change", "least_change_taken_as_resolved": "4%"}, "mean coordination number": {"bar": "missed, with an error in a change of 13% (15% among films), against a bar of 10% and 69% for predicting no change", "least_change_taken_as_resolved": "17%"}}, "failed": {"Tauc gap, between like materials": "an error in a change of 29%, against a bar of 9% and 24% for predicting no change"}}, "atoms_in_the_cell": {"Ge": 26, "S": 39, "Sb": 32}, "density_g_per_cm3": 4.271, "youngs_modulus_gpa": 26.443, "mean_coordination": 2.845, "mean_bond_length_angstrom": 2.503, "formation_energy_ev_per_atom": -0.098, "refractive_index": 3.637, "tauc_gap_ev": 0.803, "bulk_modulus_gpa": 19.061, "shear_modulus_gpa": 10.42, "hse06_gap_between_levels_at_gamma_ev": 0.628, "failures": ["It gave no response to a field. The electrons didn't reach self-consistency."], "structure_from_the_learned_potential": {"cubic_cell_side_angstrom": 13.959, "positions_angstrom": {"Ge": [[2.248, 1.478, 5.693], [5.35, 9.542, 9.867], [1.981, 1.989, 1.742], [7.717, 10.093, 4.806], [5.085, 10.434, 2.485], [1.521, 1.619, 12.128], [12.535, 2.887, 6.463], [12.718, 0.309, 7.067], [1.161, 7.926, 6.595], [12.912, 9.032, 2.7], [1.525, 3.192, 9.39], [4.792, 10.234, 13.044], [13.666, 4.965, 13.242], [3.904, 9.452, 7.917], [3.072, 6.773, 5.532], [13.114, 11.428, 0.123], [13.812, 0.471, 3.953], [8.452, 1.466, 6.466], [7.56, 11.64, 0.549], [11.423, 7.979, 6.017], [7.681, 4.913, 11.969], [5.299, 3.299, 1.654], [2.578, 12.355, 0.369], [6.447, 6.562, 7.626], [3.149, 4.331, 6.306], [9.743, 11.164, 1.679]], "S": [[13.78, 2.419, 1.558], [1.689, 4.915, 8.067], [0.382, 2.651, 4.864], [6.051, 11.625, 10.235], [2.54, 1.414, 8.538], [6.973, 9.831, 13.315], [0.778, 12.145, 12.744], [3.742, 9.541, 0.926], [12.131, 5.786, 0.761], [7.734, 13.361, 13.094], [6.601, 12.148, 5.353], [13.318, 2.745, 9.905], [2.044, 8.372, 8.644], [2.871, 1.01, 13.878], [7.876, 2.892, 12.979], [9.539, 11.377, 3.889], [4.006, 8.859, 11.521], [6.811, 9.132, 2.863], [2.491, 3.534, 11.39], [2.678, 7.273, 3.389], [11.094, 3.019, 4.62], [6.476, 5.196, 1.911], [4.178, 12.308, 12.62], [8.942, 6.331, 13.104], [2.189, 0.364, 3.243], [1.21, 8.205, 13.269], [3.522, 10.587, 4.064], [0.274, 10.68, 1.911], [3.392, 11.608, 7.582], [10.003, 2.064, 7.975], [3.092, 3.843, 2.228], [6.852, 1.265, 9.869], [0.633, 9.996, 5.893], [5.49, 5.176, 12.132], [9.536, 7.323, 4.955], [5.862, 12.419, 1.82], [0.661, 13.451, 6.031], [8.536, 4.608, 9.939], [13.152, 5.79, 11.194]], "Sb": [[13.096, 2.35, 13.097], [5.923, 1.661, 3.674], [9.062, 2.189, 10.252], [12.977, 0.271, 9.728], [13.281, 6.125, 5.841], [8.681, 4.411, 2.733], [10.159, 4.44, 0.172], [10.116, 0.782, 4.487], [1.785, 13.639, 10.225], [7.143, 3.622, 5.623], [7.273, 7.8, 9.838], [0.359, 6.625, 2.934], [5.372, 2.802, 12.857], [10.985, 12.181, 7.125], [11.313, 13.203, 0.941], [8.211, 12.028, 9.054], [10.853, 8.224, 8.618], [1.924, 6.058, 0.289], [5.374, 4.125, 7.844], [8.911, 5.834, 6.84], [13.898, 8.075, 11.222], [12.306, 10.293, 5.057], [10.044, 13.333, 12.305], [10.583, 8.606, 1.349], [6.611, 0.003, 7.676], [4.195, 12.491, 5.45], [8.402, 9.433, 7.775], [12.206, 10.83, 9.302], [11.888, 9.384, 12.923], [5.228, 8.262, 5.965], [8.403, 1.543, 2.29], [10.012, 10.652, 11.218]]}}, "structure_relaxed_by_dft": {"cubic_cell_side_angstrom": 13.985, "positions_angstrom": {"Ge": [[2.248, 1.523, 5.58], [5.358, 9.542, 9.896], [1.954, 1.946, 1.698], [7.703, 10.312, 4.872], [5.093, 10.551, 2.504], [1.556, 1.538, 12.158], [12.666, 3.049, 6.397], [12.699, 0.396, 7.035], [1.096, 7.983, 6.645], [13.0, 9.017, 2.813], [1.53, 3.193, 9.438], [4.836, 10.249, 13.077], [13.714, 4.938, 13.191], [3.902, 9.44, 7.942], [3.011, 6.855, 5.563], [13.158, 11.375, 0.163], [13.807, 0.426, 3.923], [8.51, 1.403, 6.465], [7.599, 11.709, 0.548], [11.38, 7.884, 6.086], [7.727, 4.887, 11.941], [5.308, 3.247, 1.498], [2.581, 12.257, 0.371], [6.367, 6.518, 7.63], [3.007, 4.384, 6.334], [9.754, 11.248, 1.749]], "S": [[13.791, 2.422, 1.468], [1.762, 5.012, 8.263], [0.381, 2.688, 4.711], [6.093, 11.612, 10.247], [2.551, 1.408, 8.581], [7.019, 9.867, 13.375], [0.812, 11.991, 12.75], [3.774, 9.591, 0.955], [12.175, 5.809, 0.672], [7.811, 13.426, 13.109], [6.521, 12.386, 5.255], [13.328, 2.747, 9.999], [2.035, 8.393, 8.693], [2.892, 0.944, 13.901], [7.905, 2.868, 12.965], [9.482, 11.665, 3.928], [4.01, 8.864, 11.573], [6.845, 9.294, 2.905], [2.492, 3.488, 11.454], [2.694, 7.219, 3.368], [11.056, 3.271, 4.703], [6.469, 5.161, 1.769], [4.197, 12.31, 12.647], [8.885, 6.376, 13.116], [2.159, 0.306, 3.197], [1.243, 8.158, 13.541], [3.488, 10.666, 4.058], [0.265, 10.743, 2.02], [3.365, 11.596, 7.597], [10.055, 2.093, 7.955], [3.142, 3.757, 2.239], [6.893, 1.301, 9.842], [0.374, 10.083, 6.268], [5.509, 5.046, 11.911], [9.469, 7.249, 4.977], [5.869, 12.526, 1.785], [0.663, 13.582, 6.039], [8.746, 4.601, 9.981], [13.326, 5.893, 11.165]], "Sb": [[13.142, 2.32, 13.009], [6.0, 1.659, 3.581], [9.134, 2.142, 10.245], [12.999, 0.278, 9.718], [13.297, 6.103, 5.793], [8.679, 4.446, 2.667], [10.181, 4.507, 0.113], [10.28, 0.933, 4.486], [1.786, 13.641, 10.2], [7.07, 3.536, 5.653], [7.236, 7.738, 9.866], [0.381, 6.577, 2.826], [5.42, 2.691, 12.721], [11.015, 12.196, 7.132], [11.404, 13.197, 0.98], [8.299, 11.965, 9.044], [10.964, 8.22, 8.749], [1.962, 5.924, 0.302], [5.262, 4.09, 7.802], [8.815, 5.684, 6.787], [13.979, 8.196, 11.469], [12.181, 10.257, 5.131], [10.156, 13.423, 12.384], [10.59, 8.69, 1.539], [6.652, 13.922, 7.698], [4.088, 12.565, 5.476], [8.463, 9.338, 7.822], [12.243, 10.788, 9.321], [11.794, 9.348, 13.059], [5.222, 8.268, 5.959], [8.519, 1.556, 2.279], [10.025, 10.763, 11.278]]}}, "run_times": ["melt and quench on a learned NEP in LAMMPS, and an anneal on PET-MAD-S 1.6, 6 runs (97 to 103 atoms): 857 to 1,533 s each on 4 vCPUs (AMD EPYC).", "r²SCAN+rVV10 relaxation in VASP, 6 runs (97 to 103 atoms): 430 to 1,184 s each on 16 vCPUs (AMD EPYC, Intel Xeon).", "r²SCAN response to a field in VASP, with no result: 8,268 s on 16 vCPUs (AMD EPYC).", "r²SCAN+rVV10 elastic constants in VASP, 6 runs (97 to 103 atoms): 626 to 1,091 s each on 16 vCPUs (AMD EPYC, Intel Xeon).", "HSE06 levels in VASP, 4 runs (97 to 103 atoms): 187 to 230 s each on 16 vCPUs (AMD EPYC).", "r²SCAN optical spectrum in VASP, 4 runs (97 to 103 atoms): 399 to 1,127 s each on 16 vCPUs (AMD EPYC, Intel Xeon).", "r²SCAN response to a field in VASP, 3 runs (97 to 103 atoms): 1,870 to 4,198 s each on 16 vCPUs (AMD EPYC, Intel Xeon).", "r²SCAN+rVV10 force constants in VASP, 3 runs (97 to 103 atoms): 432 to 585 s each on 16 vCPUs (AMD EPYC, Intel Xeon)."]}